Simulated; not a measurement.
{"reaction": "ZrCpCl3 → ZrCl3 + Cp", "what": "Loss of Cp from trichloro(cyclopentadienyl)zirconium as a radical, in the gas", "ligands": {"Cp": "cyclopentadienyl"}, "about": "Each species is calculated as one uncharged molecule in vacuum, in its lowest form found, whatever its form in a real solid, liquid or vapour. Molecules are chosen to fill series, and some have never been made.", "series": ["Loss of Cp from MCpCl3 as a radical, in the gas", "Loss of X from ZrCl3X as a radical, in the gas"], "method": {"program": "The DFT code, in Gaussian basis sets, with all electrons and scalar relativity (X2C).", "structures": "Shapes, conformers and spins were searched with the learned potential OrbMol-v2. The lowest few of each spin were then relaxed in PBE0-D3(BJ), which also gave the harmonic vibrations. That used x2c-TZVPPall on C and H, and the energies' basis on other atoms.", "energies": "Single points on those structures, each with a search for lower electronic states, in x2c-TZVPPall (quadruple zeta from K on) with added diffuse functions, and with no counterpoise correction. Open shells are unrestricted, and so is a singlet where that lowers it. Each species has the spin that is lowest in ωB97M-V, which is the main method. ωB97M(2) is a double hybrid. Its second-order term can fail badly for a partly filled d shell, above all in the first row.", "CCSD(T)": "On restricted Hartree–Fock orbitals, in x2c-TZVPPall, plus MP2's change on going to x2c-QZVPPall with added diffuse functions. Hf to Hg instead have cc-pwCVTZ-PP and cc-pwCVQZ-PP, with core potentials. The valence is correlated, with any shells just under it, and the rest is frozen. It isn't extrapolated to a complete basis.", "thermal_terms": "An ideal gas at 1 bar, of rigid rotors with PBE0-D3(BJ)'s unscaled harmonic vibrations. The entropy of modes under about 100 cm⁻¹ is damped by Grimme's formula. Only one conformer counts, so entropies and free energies of floppy molecules are rough. All the methods share these terms, and the spin–orbit shift.", "charges_and_bond_orders": "Intrinsic charges and spin populations come from the DFT code's own form of intrinsic atomic orbitals, and bond orders are Wiberg–Mayer indices in similar orbitals.", "spin_orbit_coupling": "Its shift is that of self-consistent two-component PBE0, in a triple-zeta basis with spin–orbit core potentials on heavy atoms. A light degenerate radical has its first-order lowering instead, and a free F, Cl or Br atom has its hydride's shift plus that lowering (an atom's from the DFT code's built-in PBE atom)."}, "check_against_measurements": "This reaction counts as unchecked, as the check had too few cases like it. On 30 measured transition metals' bond enthalpies (nearly all to F, Cl or methyl, and none of them to Zr or Hf), ωB97M-V is off by a mean of 18 kJ/mol (4.8%), and passes the marks that were set beforehand.", "check_of_the_search": "Of 139 random reactions that were searched again, with 2.5 times the effort and other random starts, 0 of 263 species and 2 of 32 saddles came out over 4 kJ/mol lower. The largest fall in a barrier was 41 kJ/mol (13%). The reaction enthalpies moved by a mean of 0.1 kJ/mol (0.04%). That leaves out 1 whose repeat hadn't ended.", "products_less_reactants": {"enthalpy_at_298_K_kJ_per_mol": {"ωB97M-V": 413.9, "PBE0-D3(BJ)": 408.2, "r²SCAN-D4": 395.2, "ωB97M(2)": 425.6, "CCSD(T)": 421.1}, "agreement": "The 5 values agree on its sign. They span 30 kJ/mol, or 7% of ωB97M-V's.", "its_parts_kJ_per_mol": {"ωB97M-V electronic energy": 428.9, "spin–orbit shift": -0.2, "PBE0-D3(BJ) zero-point energy": -18.6, "heating to 298 K": 3.8}, "PBE0-D3(BJ)_entropy_at_298_K_J_per_mol_K": 191, "ωB97M-V_Gibbs_energy_at_1_bar_kJ_per_mol": {"298 K": 357, "500 K": 319, "700 K": 281}, "D3(BJ)_dispersion's_part_of_PBE0's_value_kJ_per_mol": 21.2}, "the_broken_bond_in_PBE0-D3(BJ)": {"ligand": "Cp", "binds": "by 5 of its 5 possible donor atoms", "distances_Å": {"Zr–C": [2.486, 2.488, 2.492, 2.493, 2.494]}, "sum_of_those_bonds'_orders": 1.3, "ligand's_intrinsic_charge_e": -0.18, "ligand's_Bader_charge_e": -0.38, "electronic_energy_to_part_the_unrelaxed_fragments_kJ_per_mol": 477, "their_relaxation_afterwards_kJ_per_mol": {"the rest": -37, "the ligand": -16}}, "ceilings_on_the_rate": {"method": "A rough ceiling, as no path was searched: the equilibrium constant, times the rate at which the two products would rejoin if every collision of hard spheres 5 Å across did so, and at most kT/h. A barrier to rejoining, a change of spin or the need to line up makes the real rate lower, perhaps by powers of ten. It's the forward rate alone, in the high-pressure limit, so a small molecule at a reactor's pressure can be far slower, and a surface far faster. The rates aren't checked against measurements, and an error of 10 kJ/mol changes one 8-fold at 300 °C. The methods share their entropies, whose error can be tenfold too, and isn't in the spread.", "200 °C": {"log10_of_the_rate_per_s": {"ωB97M-V": -26.0, "PBE0-D3(BJ)": -25.4, "r²SCAN-D4": -23.9, "ωB97M(2)": -27.3, "CCSD(T)": -26.8}, "spread_across_methods_in_powers_of_ten": 3.4, "in_ωB97M-V": {"set_by": "the products' parting", "ΔH_kJ_per_mol": 413, "log10_of_the_prefactor_of_exp(−ΔH/RT)_per_s": 19.6}}, "300 °C": {"log10_of_the_rate_per_s": {"ωB97M-V": -18.1, "PBE0-D3(BJ)": -17.6, "r²SCAN-D4": -16.4, "ωB97M(2)": -19.1, "CCSD(T)": -18.7}, "spread_across_methods_in_powers_of_ten": 2.8, "in_ωB97M-V": {"set_by": "the products' parting", "ΔH_kJ_per_mol": 413, "log10_of_the_prefactor_of_exp(−ΔH/RT)_per_s": 19.5}}, "400 °C": {"log10_of_the_rate_per_s": {"ωB97M-V": -12.5, "PBE0-D3(BJ)": -12.1, "r²SCAN-D4": -11.1, "ωB97M(2)": -13.5, "CCSD(T)": -13.1}, "spread_across_methods_in_powers_of_ten": 2.4, "in_ωB97M-V": {"set_by": "the products' parting", "ΔH_kJ_per_mol": 412, "log10_of_the_prefactor_of_exp(−ΔH/RT)_per_s": 19.4}}}, "species": [{"species": "ZrCpCl3", "name": "trichloro(cyclopentadienyl)zirconium", "formula": "C5H5Cl3Zr", "spin": "singlet", "starts_relaxed": {"by the learned potential": 24, "by DFT, until clearly higher": 1}, "in_PBE0-D3(BJ)": {"bonds_to_the_centre": [{"ligand": "Cp", "count": 1, "binds": "by 5 of its 5 possible donor atoms", "distances_Å": {"Zr–C": [2.486, 2.488, 2.492, 2.493, 2.494]}, "sum_of_those_bonds'_orders": 1.3, "ligand's_intrinsic_charge_e": -0.18}, {"ligand": "Cl", "count": 3, "distances_Å": {"Zr–Cl": 2.355}, "bond_order": 0.98, "relaxed_force_constant_N_per_m": 215, "ligand's_intrinsic_charge_e": -0.36}], "angles_degrees": {"Cl–Zr–Cl": [106], "Cl–Zr–Cp": [112, 113]}, "centre's_charge_e": {"intrinsic": 1.26, "Bader": 2.28}, "dipole_moment_D": 4.1, "highest_filled_level_eV": -7.99, "orbital_gap_eV": 5.93, "zero_point_energy_kJ_per_mol": 232.5, "entropy_at_298_K_J_per_mol_K": 436, "strongest_harmonic_infrared_bands_[cm⁻¹,km/mol]": [[294, 5], [390, 250], [840, 163], [1046, 26], [1486, 9]], "atoms_Å": "Zr 0.000 0.000 0.000; C -0.482 -2.275 0.901; C -0.124 -2.442 -0.454; C 1.235 -2.083 -0.595; C 1.712 -1.683 0.669; C 0.649 -1.797 1.593; H -1.459 -2.446 1.324; H -0.780 -2.761 -1.250; H 1.794 -2.080 -1.517; H 2.703 -1.318 0.889; H 0.692 -1.535 2.640; Cl 0.200 0.546 -2.282; Cl 1.302 1.569 1.177; Cl -2.238 0.446 0.579"}}, {"species": "ZrCl3", "name": "zirconium trichloride", "formula": "Cl3Zr", "spin": "doublet", "⟨S²⟩_in_ωB97M-V": 0.751, "starts_relaxed": {"by the learned potential": 16, "by DFT, until clearly higher": 5}, "in_PBE0-D3(BJ)": {"bonds_to_the_centre": [{"ligand": "Cl", "count": 3, "distances_Å": {"Zr–Cl": 2.327}, "bond_order": 1.03, "relaxed_force_constant_N_per_m": 235, "ligand's_intrinsic_charge_e": -0.36}], "angles_degrees": {"Cl–Zr–Cl": [120]}, "centre's_charge_e": {"intrinsic": 1.07, "Bader": 1.92}, "centre's_intrinsic_spin_population": 1.05, "dipole_moment_D": 0.0, "highest_filled_level_eV": -6.25, "orbital_gap_eV": 3.61, "zero_point_energy_kJ_per_mol": 8.6, "entropy_at_298_K_J_per_mol_K": 342, "strongest_harmonic_infrared_bands_[cm⁻¹,km/mol]": [[423, 245]], "atoms_Å": "Zr 0.000 0.000 0.000; Cl 0.529 -2.262 0.126; Cl -2.108 0.664 -0.728; Cl 1.581 1.598 0.600"}}, {"species": "Cp", "name": "cyclopentadienyl radical", "formula": "C5H5", "smiles": "[CH]1C=CC=C1", "spin": "doublet", "⟨S²⟩_in_ωB97M-V": 0.767}], "run_times": ["search over shapes, conformers and spins, with the learned potential OrbMol-v2, 3 runs (4 to 14 atoms): 11 to 68 s each on 4 vCPUs (AMD EPYC).", "PBE0-D3(BJ) relaxations and vibrations, in the DFT code (14 atoms): 247 s on 8 vCPUs (AMD EPYC).", "single points in four functionals, with PBE0's charges and bond orders, in the DFT code (14 atoms): 186 s on 8 vCPUs (AMD EPYC).", "PBE0-D3(BJ) relaxations and vibrations, in the DFT code, 2 runs (4 to 10 atoms): 28 to 356 s each on 4 vCPUs (AMD EPYC).", "single points in four functionals, with PBE0's charges and bond orders, in the DFT code, 2 runs (4 to 10 atoms): 54 to 59 s each on 4 vCPUs (AMD EPYC).", "PBE0 single points without and with spin–orbit coupling, in the DFT code (14 atoms): 21 s on 8 vCPUs (AMD EPYC).", "CCSD(T) in a triple-zeta basis, and MP2 in a quadruple-zeta one, in the DFT code (14 atoms): 505 s on 16 vCPUs (AMD EPYC).", "PBE0 single points without and with spin–orbit coupling, in the DFT code, 2 runs (4 to 10 atoms): 14 to 27 s each on 4 vCPUs (AMD EPYC).", "CCSD(T) in a triple-zeta basis, and MP2 in a quadruple-zeta one, in the DFT code, 2 runs (4 to 10 atoms): 66 to 82 s each on 8 vCPUs (AMD EPYC).", "PBE0-D3(BJ) single points of the two unrelaxed fragments, in the DFT code (4 atoms): 16 s on 4 vCPUs (AMD EPYC)."]}